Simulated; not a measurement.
{"formula": "Y2Co2Ag", "space_group": "Cmmm", "property": "phonon-limited electrical resistivity", "method": {"name": "An attempt at harmonic phonons and their coupling to the electrons by linear response in r²SCAN, without spin–orbit coupling, and then at the Boltzmann equation, whose result our own script scales to the converged plasma energy", "program": "dft", "known_error": "In our tests it gave 0.35 to 1.6 times the measured resistivities of 37 compounds, and typically 0.85 times."}, "notes": ["The remaining notes are on the crystal's structure and ground state.", "r²SCAN puts the magnetic metals Cr, Fe and Co too low in energy beside many of their compounds, so one that has been made can seem unstable, most of all where that element is among its competing phases.", "r²SCAN can give a metal moments that are too large, or that the real one lacks, and can choose the wrong order."], "caution": "Some of these results are doubtful; see the notes after them.", "values": {"resistivity_300K_microohm_cm": null}, "structure": {"cell": {"a": 3.809, "b": 13.494, "c": 3.908}, "sites": [["Y", "4i", 0, 0.1325, 0], ["Co", "4j", 0, 0.2908, 0.5], ["Ag", "2c", 0.5, 0, 0.5]], "relaxed_in": "r²SCAN", "starting_structure": "a calculated one from the Alexandria database"}, "ground_state": {"method": "r²SCAN", "program": "dft", "energy_above_hull_meV_per_atom": 46, "magnetic_order": "antiferromagnetic"}, "notes_on_the_results": {"notes": ["No value is given. The ground state has moments, which a run in PBEsol didn't keep, and this calculation is of the crystal without them.", "The run's numbers follow all the same. They may be far off.", "The DFT code relaxed the crystal again in r²SCAN, where its volume is 3.4% smaller. Linear response gave its harmonic phonons and their coupling to the electrons, on a mesh that stands for a supercell 11 Å wide. The electrons' smearing of 0.4 eV, with which the phonons were calculated, can hide a weak charge-density wave. For the sums over the Fermi surface, the phonons and their coupling were interpolated onto a much denser mesh.", "By the Boltzmann equation, phonons give a perfect crystal 24.5 μΩ cm at 300 K, as the inverse of its mean conductivity. It is 26.9 along a, 26.8 along b and 20.8 along c.", "Carriers, in r²SCAN: a plasma energy of 3.55 eV, 0.62 states per eV per atom at the Fermi level, and a root mean square speed of 0.39 × 10⁶ m/s. The plasma energy is a root mean square over directions. It is 3.38 along a, 3.31 along b and 3.91 along c.", "Scattering: λ = 0.26, and λ_tr = 0.26 with each collision counted by how much it turns the current. Half of λ_tr comes from phonons under 15.8 meV. The lifetime, by Drude's formula, is 15.9 fs.", "In μΩ cm, the resistivity is 1207 λ_tr over the square of the plasma energy in eV, times 0.96 for how fully 300 K excites the phonons, and times 1.01 for the rest: the current favours the states that scatter least, and the bands change within kT of the Fermi level. With only the temperature and the phonons' excitation changed, as in Ziman's formula, it rises by 0.360% per K at 300 K, and falls to 4.02 μΩ cm at 77 K, where that formula errs high. Half of the resistivity at 77 K comes from phonons under 13.8 meV.", "The mean free path, weighted by the current, is 7.13 nm. A square wire 8 nm wide along c, the best of three directions at right angles, would have 32.7 μΩ cm, if its walls scatter every electron diffusely. Wires in other directions may differ: in our two tests on cubic metals, they gave up to 7% more in NiAl, and about twice as much in ReO₃.", "By Drude's formula, the resistivity is scaled from the plasma energy on the Fermi surface's mesh to the converged one. The mean free path isn't scaled, and its change with the mesh isn't given. With an eighth of the points on the mesh for the Fermi surface, the resistivity comes out within 1%, and the wire's differs by under 1%. The full mesh's density of states is within 3% of the converged one. The phonons' own mesh wasn't refined. The phonons were calculated directly at none of the wavevectors that would double the primitive cell, so an instability there could be missed."]}, "run_times": {"this_property": ["r²SCAN single point, 2 runs (5 atoms): 7 s (120 k-points) and 20 s (972 k-points) on 4 vCPUs (Intel Xeon).", "r²SCAN relaxation (5 atoms, 400 k-points, 6 steps): 22 s on 4 vCPUs (Intel Xeon).", "r²SCAN DFPT electron–phonon coupling with its ground state, Boltzmann resistivity and Eliashberg equations (5 atoms, 405 k-points, 15-point q-mesh, 7,680-point fine k- and q-mesh): 10 min on 60 vCPUs (Intel Xeon).", "Together these used 10 vCPU-hours."]}}